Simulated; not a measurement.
{"formula": "Fe2SbS3", "space_group": "Pm", "property": "relaxed structure and formation energy", "method": {"name": "r²SCAN", "program": "dft", "known_error": "On magnetic metals in our tests, it missed measured formation enthalpies by 0.08 eV per atom and volumes by 2% on average. Its competing phases and elements may have used any of our builds. Put on one zero, their energies agreed within 0.13 meV per atom in nine of ten, but about one magnetic run in fifty ended in another state."}, "notes": ["A learned potential took the relaxation's first steps, and DFT finished it. No distortion of lower symmetry was looked for, except any that an order of spins or orbitals brings, so the crystal may be unstable against one.", "The values with spin–orbit coupling rest on a further run, with no atom moved and the spins started along c. All the others leave it out.", "The hull is built from a list of measured and predicted phases of these elements, in the same method. Most of those were relaxed by a learned potential and then loosely by DFT, which in a few left the potential's cell as it was.", "In our tests the cohesive energies of 22 transition metals missed by 0.4 eV per atom on average, and a compound carries its elements' errors in proportion.", "The states at the Fermi level are averaged over about 0.1 eV.", "A label such as Fe1 counts that element's sites, in the structure's order.", "Our list of phases has no other structure of this formula, so none was compared.", "Without a U, r²SCAN can turn an insulating sulfide or selenide with moments into a metal, as r²SCAN did GaV₄S₈ in our tests, though most such metals had no gap in HSE06 either.", "r²SCAN can give a metal moments that are too large, or that the real one lacks, and can choose the wrong order."], "values": {"formation_energy_eV_per_atom": -0.318, "energy_above_hull_meV_per_atom": 146, "cohesive_energy_eV_per_atom": 3.77, "band_gap_eV": 0.0, "states_at_fermi_level_per_eV_per_atom": 0.22, "unenhanced_sommerfeld_coefficient_mJ_per_K2_per_mol_of_atoms": 0.52, "density_g_per_cm3": 5.7, "volume_Å3_per_atom": 16.0, "magnetic_order": "antiferromagnetic", "kind_of_order_is_decided_in_this_method": true, "net_moment_μB_per_formula_unit": 0.0, "formation_energy_with_spin_orbit_eV_per_atom": -0.318, "band_gap_with_spin_orbit_eV": 0.0, "states_at_fermi_level_with_spin_orbit_per_eV_per_atom": 0.22, "dimensions_of_bonding": 3, "is_polar": true, "nearest_neighbours_Å": {"Fe–S": 2.22, "Sb–S": 2.5}, "neighbours": {"Fe1": "5 S (2 at 2.24 and 3 at 2.26 Å) and 1 Sb at 2.51 Å", "Fe2": "4 S (1 at 2.22, 1 at 2.27 and 2 at 2.30 Å) and 2 Sb at 2.57 Å [FeS₄, with angles of 92, 94 and 171°]", "Sb": "9 S (1 at 2.50 and 8 at 3.20 to 3.36 Å) and 3 Fe (1 at 2.51 and 2 at 2.57 Å) [1 more S at 3.51 Å]", "S1": "3 Fe (1 at 2.26 and 2 at 2.30 Å) and 1 Sb at 2.50 Å", "S2": "3 Fe (2 at 2.24 and 1 at 2.27 Å) and 4 Sb (2 at 3.20 and 2 at 3.26 Å)", "S3": "3 Fe (1 at 2.22 and 2 at 2.26 Å)"}, "shortest_distances_of_other_pairs_Å": {"Fe–Fe": 3.37, "Sb–Sb": 3.37}, "lowest_mixture_of_other_formulas": [{"formula": "Fe4S5", "space_group": "P4/n", "share_of_atoms": 0.75, "formation_energy_eV_per_atom": -0.563, "structure_is_from": "Alexandria"}, {"formula": "Sb2S3", "space_group": "Pnma", "share_of_atoms": 0.139, "formation_energy_eV_per_atom": -0.304, "structure_is_from": "the Materials Project"}, {"formula": "Sb", "share_of_atoms": 0.111}], "energy_above_that_mixture_meV_per_atom": 146}, "structure": {"cell": {"a": 4.976, "b": 3.368, "c": 5.758, "beta": 96.04}, "sites": [["Fe", "1a", 0, 0, 0], ["Fe", "1b", 0.4584, 0.5, 0.5345], ["Sb", "1a", 0.7802, 0, 0.3724], ["S", "1a", 0.1931, 0, 0.661], ["S", "1b", 0.2474, 0.5, 0.1655], ["S", "1b", 0.7223, 0.5, 0.8699]], "relaxed_in": "r²SCAN", "before_relaxation": {"source": "a calculated one from the Open Quantum Materials Database", "space_group": "Pm", "cell": {"a": 4.891, "b": 3.336, "c": 5.696, "beta": 94.56}, "sites": [["Fe", "1a", 0, 0, 0], ["Fe", "1b", 0.449, 0.5, 0.5371], ["Sb", "1a", 0.7764, 0, 0.3754], ["S", "1a", 0.1944, 0, 0.6589], ["S", "1b", 0.2534, 0.5, 0.162], ["S", "1b", 0.7046, 0.5, 0.8772]]}}, "notes_on_the_results": {"notes": ["Through its 5 S, Fe1 shares faces with 2 Sb, edges with 2 Fe and 3 Sb, and corners with 6 Fe (Fe–S–Fe 125 to 126°) and 4 Sb. Through its 4 S, Fe2 shares edges with 4 Sb, and corners with 8 Fe (Fe–S–Fe 94 to 126°) and 2 Sb. Through its 9 S, Sb shares faces with 2 Fe and 2 Sb, edges with 7 Fe and 4 Sb, and corners with 6 Fe and 8 Sb.", "The formation energy is relative to ferromagnetic bcc Fe, rhombohedral Sb and orthorhombic S₈.", "Its electrons could fill whole bands, but these overlap the next by at least 0.78 eV."]}, "run_times": {"relaxation_and_ground_state": ["The learned potential PET-OMat, first guess at the structure, which DFT may not use (6 atoms): 7 s on 4 vCPUs (AMD EPYC).", "r²SCAN single point, 11 runs (6 atoms): from 14 s (100 k-points, spin-polarised) to 83 s (448 k-points, spin-polarised, light settings) on 4 vCPUs, summing to 6.4 min.", "r²SCAN single point, 22 runs (spin-polarised): from 10 s (12 atoms, 240 k-points, light settings) to 30 s (12 atoms, 400 k-points) on 16 vCPUs, summing to 6.5 min.", "r²SCAN relaxation, 7 runs (spin-polarised): from 19 s (6 atoms, 420 k-points, 7 steps) to 36 s (12 atoms, 210 k-points, 8 steps) on 16 vCPUs (AMD EPYC), summing to 3.2 min.", "r²SCAN single point, 3 runs (6 atoms, spin-polarised): from 31 s (96 k-points) to 7.6 min (480 k-points, light settings) on 4 vCPUs (AMD EPYC), summing to 15 min.", "r²SCAN single point with band energies (12 atoms, 448 k-points, bands at 332 k-points, spin-polarised): 37 s on 16 vCPUs (AMD EPYC).", "r²SCAN single point with density of states (12 atoms, 108 k-points, 864-point k-mesh for the density of states, spin-polarised): 20 s on 16 vCPUs (AMD EPYC).", "r²SCAN+SOC single point with density of states (12 atoms, 108 k-points, 864-point k-mesh for the density of states): 60 s on 16 vCPUs (AMD EPYC).", "Together these used 4.5 vCPU-hours."]}}